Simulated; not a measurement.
{"formula": "NbFe3Al2", "space_group": "C2/m", "property": "Bader charges", "method": {"name": "r²SCAN, with Bader's analysis of the density", "program": "our DFT code", "known_error": "In our tests on over 100 crystals, our DFT code's and VASP's mean charges of an element differed by 0.01 e in the median, and by about 0.3 e at most, in perchlorates, where our DFT code's match a calculation with all the electrons."}, "notes": ["Sites are numbered by element in the order of the structure's list, and are given only where an element's atoms differ by 0.05 e or more.", "A Bader charge is not an oxidation state: in a salt it's usually smaller, and in an alloy it also counts how the atoms share the space.", "Our own script averages the atoms' charges, and gives any maximum of the density on a bond between two like atoms of a non-metal or metalloid to those atoms.", "Electrons between the atoms, as in an electride, count as an atom's unless the density has a maximum there.", "The remaining notes are on the crystal's structure and ground state.", "r²SCAN puts the magnetic metals Cr, Fe and Co too low in energy beside many of their compounds, so one that has been made can seem unstable, most of all where that element is among its competing phases.", "r²SCAN can give a metal moments that are too large, or that the real one lacks, and can choose the wrong order."], "structure": {"cell": {"a": 7.191, "b": 4.266, "c": 10.342, "beta": 92.45}, "sites": [["Nb", "4i", 0.3398, 0, 0.1673], ["Fe", "4i", 0.0087, 0, 0.2549], ["Fe", "4i", 0.3299, 0, 0.9164], ["Fe", "4i", 0.3524, 0, 0.4264], ["Al", "2a", 0, 0, 0], ["Al", "2c", 0, 0, 0.5], ["Al", "4i", 0.3201, 0, 0.67]], "relaxed_in": "r²SCAN", "starting_structure": "a calculated one from the Alexandria database"}, "values": {"mean_charges_e": {"Nb": 0.81, "Fe": -1.16, "Al": 1.34}, "charges_of_unlike_sites_e": {"Fe1": -1.16, "Fe2": -1.09, "Fe3": -1.23, "Al1": 1.31, "Al2": 1.39, "Al3": 1.33}, "mean_basin_volumes_Å3": {"Nb": 14.0, "Fe": 16.4, "Al": 8.1}}, "ground_state": {"method": "r²SCAN", "program": "our DFT code", "energy_above_hull_meV_per_atom": 81, "magnetic_order": "antiferromagnetic"}, "notes_on_the_results": {"notes": ["The remaining notes are on the crystal's structure and ground state.", "The crystal's relaxation began in space group P-3m1 with 12 atoms in the primitive cell, and didn't keep that symmetry."]}, "run_times": {"this_property": ["Our DFT code, r²SCAN single point with Bader charges (24 atoms, 288 k-points, spin-polarised): 1.9 min on 16 vCPUs (AMD EPYC)."]}}